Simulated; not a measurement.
{"series": "GaN with n Lu on cation sites, in a cell of 48 formula units, as a film at -2% strain", "what_changes": "the number n", "about": "These values are gathered from the members' own records, and the series may have further members that aren't given here. A pair of members is compared in the methods that have both. The methods disagree on it if two put it in opposite orders, each by more than any stated margin, and it's otherwise too close to tell if one is within that margin. Signs are counted likewise. A percentage is null where the mean size is within the margin. Agreement between methods doesn't show that they're right.", "quantities": [{"quantity": "the wurtzite phase's gap, in eV", "methods_and_checks": ["DFT, from structures that the learned potential PET-MAD proposed. Each semilocal functional has its own relaxations, and any other method is a single point on those of r²SCAN+rVV10. A film is a bulk cell, strained from its own composition's stress-free wurtzite phase. The gap counts a defect's level. The nearest checks against measurements follow. The HSE06 gap, against AlScN, AlBN, AlYN and ZnMgO films: 12% off on 13 values (mark 10%); the changes are 39% off; 7 of 8 go the right way. This missed our marks."], "members": [{"member": "n = 0 (Ga48N48)", "r²SCAN+rVV10": 2.44, "r²SCAN": 2.43, "PBEsol": 1.95, "LDA": 2.18, "HSE06": 3.35, "G₀W₀@r²SCAN": 3.72}, {"member": "n = 4 (Ga44Lu4N48)", "r²SCAN+rVV10": 2.51, "r²SCAN": 2.5, "PBEsol": 2.03, "LDA": 2.26, "HSE06": 3.39}, {"member": "n = 8 (Ga40Lu8N48)", "r²SCAN+rVV10": 2.57, "r²SCAN": 2.57, "PBEsol": 2.11, "LDA": 2.34, "HSE06": 3.43}, {"member": "n = 16 (Ga32Lu16N48)", "r²SCAN+rVV10": 2.56, "r²SCAN": 2.57, "PBEsol": 2.12, "LDA": 2.31, "HSE06": 3.39}], "agreement": {"margin": 0.03, "all methods": {"on_each_member's_sign": {"agree": 4, "disagree": 0}, "on_each_pair's_order": {"agree": 4, "disagree": 0, "too_close_to_tell": 2}}, "r²SCAN against r²SCAN+rVV10": {"on_each_member's_sign": {"agree": 4, "disagree": 0}, "on_each_pair's_order": {"agree": 5, "disagree": 0, "too_close_to_tell": 1}, "mean_difference": -0.0025, "mean_absolute_difference_as_percent_of_the_mean_size": 0.3, "mean_absolute_difference_in_changes_between_members_as_percent_of_their_mean_size": 15.9}, "PBEsol against r²SCAN+rVV10": {"on_each_member's_sign": {"agree": 4, "disagree": 0}, "on_each_pair's_order": {"agree": 5, "disagree": 0, "too_close_to_tell": 1}, "mean_difference": -0.467, "mean_absolute_difference_as_percent_of_the_mean_size": 18.6, "mean_absolute_difference_in_changes_between_members_as_percent_of_their_mean_size": 38.6}, "LDA against r²SCAN+rVV10": {"on_each_member's_sign": {"agree": 4, "disagree": 0}, "on_each_pair's_order": {"agree": 5, "disagree": 0, "too_close_to_tell": 1}, "mean_difference": -0.247, "mean_absolute_difference_as_percent_of_the_mean_size": 9.8, "mean_absolute_difference_in_changes_between_members_as_percent_of_their_mean_size": 20.5}, "HSE06 against r²SCAN+rVV10": {"on_each_member's_sign": {"agree": 4, "disagree": 0}, "on_each_pair's_order": {"agree": 4, "disagree": 0, "too_close_to_tell": 2}, "mean_difference": 0.87, "mean_absolute_difference_as_percent_of_the_mean_size": 34.5, "mean_absolute_difference_in_changes_between_members_as_percent_of_their_mean_size": 59.1}}}, {"quantity": "the barrier to uniform reversal by the layered hexagonal structure, in meV per formula unit", "methods_and_checks": ["DFT, from structures that the learned potential PET-MAD proposed. Each semilocal functional has its own relaxations, and any other method is a single point on those of r²SCAN+rVV10. A film is a bulk cell, strained from its own composition's stress-free wurtzite phase. A barrier is its top over the starting state, so it leaves out the larger climb from any lower structure on the way. Barriers have no measured values. The nearest checks against measurements follow, for r²SCAN+rVV10. The steepest slope of a uniform reversal's energy against its polarisation, in stress-free cells, against alloy films' coercive fields: 4.0 times as large on 9 values (mark 50%). This missed our marks. In clamped AlScN it's 6 times. Films switch by nuclei and moving walls. That slope's relative changes, against those of coercive fields: the changes are 39% off; 12 of 14 go the right way. This met our marks."], "members": [{"member": "n = 0 (Ga48N48)", "r²SCAN+rVV10": 705.4, "r²SCAN": 683.9, "PBEsol": 672.4, "LDA": 710.8, "HSE06": 693.9, "RPA@r²SCAN": 721.7}, {"member": "n = 4 (Ga44Lu4N48)", "r²SCAN+rVV10": 614.2, "r²SCAN": 591.3, "PBEsol": 579.8, "LDA": 614.5, "HSE06": 596.7}, {"member": "n = 8 (Ga40Lu8N48)", "r²SCAN+rVV10": 554.5, "r²SCAN": 528.4, "PBEsol": 523.6, "LDA": 554.4, "HSE06": 542.1}, {"member": "n = 16 (Ga32Lu16N48)", "r²SCAN+rVV10": 446.8, "r²SCAN": 434.6, "PBEsol": 424.0, "LDA": 447.4, "HSE06": 447.0}], "agreement": {"margin": 2.0, "all methods": {"on_each_member's_sign": {"agree": 4, "disagree": 0}, "on_each_pair's_order": {"agree": 6, "disagree": 0}}, "r²SCAN against r²SCAN+rVV10": {"on_each_member's_sign": {"agree": 4, "disagree": 0}, "on_each_pair's_order": {"agree": 6, "disagree": 0}, "mean_difference": -20.7, "mean_absolute_difference_as_percent_of_the_mean_size": 3.6, "mean_absolute_difference_in_changes_between_members_as_percent_of_their_mean_size": 5.2}, "PBEsol against r²SCAN+rVV10": {"on_each_member's_sign": {"agree": 4, "disagree": 0}, "on_each_pair's_order": {"agree": 6, "disagree": 0}, "mean_difference": -30.3, "mean_absolute_difference_as_percent_of_the_mean_size": 5.2, "mean_absolute_difference_in_changes_between_members_as_percent_of_their_mean_size": 4.4}, "LDA against r²SCAN+rVV10": {"on_each_member's_sign": {"agree": 4, "disagree": 0}, "on_each_pair's_order": {"agree": 6, "disagree": 0}, "mean_difference": 1.55, "mean_absolute_difference_as_percent_of_the_mean_size": 0.3, "mean_absolute_difference_in_changes_between_members_as_percent_of_their_mean_size": 2.0}, "HSE06 against r²SCAN+rVV10": {"on_each_member's_sign": {"agree": 4, "disagree": 0}, "on_each_pair's_order": {"agree": 6, "disagree": 0}, "mean_difference": -10.3, "mean_absolute_difference_as_percent_of_the_mean_size": 1.8, "mean_absolute_difference_in_changes_between_members_as_percent_of_their_mean_size": 6.5}}}, {"quantity": "the barrier on the lowest free path found, in meV per formula unit", "methods_and_checks": ["DFT, from structures that the learned potential PET-MAD proposed. Each semilocal functional has its own relaxations, and any other method is a single point on those of r²SCAN+rVV10. A film is a bulk cell, strained from its own composition's stress-free wurtzite phase. A barrier is its top over the starting state, so it leaves out the larger climb from any lower structure on the way. On a free path the rows of atoms needn't reverse in step, so its barrier depends on the cell's size. The main method is r²SCAN+rVV10. The other methods have only the saddle that is highest in the main one. Barriers have no measured values. The nearest checks against measurements follow, for r²SCAN+rVV10. The steepest slope of a uniform reversal's energy against its polarisation, in stress-free cells, against alloy films' coercive fields: 4.0 times as large on 9 values (mark 50%). This missed our marks. In clamped AlScN it's 6 times. Films switch by nuclei and moving walls. That slope's relative changes, against those of coercive fields: the changes are 39% off; 12 of 14 go the right way. This met our marks."], "members": [{"member": "n = 0 (Ga48N48)", "r²SCAN+rVV10": 141.5, "r²SCAN": 133.8, "PBEsol": 132.8, "LDA": 142.3, "HSE06": 131.4}, {"member": "n = 4 (Ga44Lu4N48)", "r²SCAN+rVV10": 116.5, "r²SCAN": 109.2, "PBEsol": 109.2, "LDA": 117.3, "HSE06": 105.2}, {"member": "n = 8 (Ga40Lu8N48)", "r²SCAN+rVV10": 107.1, "r²SCAN": 99.9, "PBEsol": 99.4, "LDA": 107.3, "HSE06": 96.0}, {"member": "n = 16 (Ga32Lu16N48)", "r²SCAN+rVV10": 77.0, "r²SCAN": 70.4, "PBEsol": 72.1, "LDA": 78.7, "HSE06": 63.0}], "agreement": {"margin": 2.0, "all methods": {"on_each_member's_sign": {"agree": 4, "disagree": 0}, "on_each_pair's_order": {"agree": 6, "disagree": 0}}, "r²SCAN against r²SCAN+rVV10": {"on_each_member's_sign": {"agree": 4, "disagree": 0}, "on_each_pair's_order": {"agree": 6, "disagree": 0}, "mean_difference": -7.2, "mean_absolute_difference_as_percent_of_the_mean_size": 6.5, "mean_absolute_difference_in_changes_between_members_as_percent_of_their_mean_size": 1.7}, "PBEsol against r²SCAN+rVV10": {"on_each_member's_sign": {"agree": 4, "disagree": 0}, "on_each_pair's_order": {"agree": 6, "disagree": 0}, "mean_difference": -7.15, "mean_absolute_difference_as_percent_of_the_mean_size": 6.5, "mean_absolute_difference_in_changes_between_members_as_percent_of_their_mean_size": 5.8}, "LDA against r²SCAN+rVV10": {"on_each_member's_sign": {"agree": 4, "disagree": 0}, "on_each_pair's_order": {"agree": 6, "disagree": 0}, "mean_difference": 0.875, "mean_absolute_difference_as_percent_of_the_mean_size": 0.8, "mean_absolute_difference_in_changes_between_members_as_percent_of_their_mean_size": 2.2}, "HSE06 against r²SCAN+rVV10": {"on_each_member's_sign": {"agree": 4, "disagree": 0}, "on_each_pair's_order": {"agree": 6, "disagree": 0}, "mean_difference": -11.6, "mean_absolute_difference_as_percent_of_the_mean_size": 10.5, "mean_absolute_difference_in_changes_between_members_as_percent_of_their_mean_size": 5.9}}}, {"quantity": "the polarisation that reverses by the layered hexagonal structure, in μC/cm²", "methods_and_checks": ["DFT, from structures that the learned potential PET-MAD proposed. Each semilocal functional has its own relaxations, and any other method is a single point on those of r²SCAN+rVV10. A film is a bulk cell, strained from its own composition's stress-free wurtzite phase. The nearest checks against measurements follow, for r²SCAN+rVV10. The polarisation, against the remanent one of AlScN, AlBN, AlYN, AlGdN, GaScN and ZnMgO films: 7% off on 15 values (mark 10%); the changes are 37% off; 6 of 6 go the right way. This met our marks."], "members": [{"member": "n = 0 (Ga48N48)", "r²SCAN+rVV10": 142.6, "r²SCAN": 142.0, "PBEsol": 141.9, "LDA": 145.2}, {"member": "n = 4 (Ga44Lu4N48)", "r²SCAN+rVV10": 137.5, "r²SCAN": 136.6, "PBEsol": 137.1, "LDA": 140.1}, {"member": "n = 8 (Ga40Lu8N48)", "r²SCAN+rVV10": 132.3, "r²SCAN": 131.5, "PBEsol": 132.1, "LDA": 134.9}, {"member": "n = 16 (Ga32Lu16N48)", "r²SCAN+rVV10": 121.5, "r²SCAN": 121.1, "PBEsol": 121.6, "LDA": 124.1}], "agreement": {"margin": 0.3, "all methods": {"on_each_member's_sign": {"agree": 4, "disagree": 0}, "on_each_pair's_order": {"agree": 6, "disagree": 0}}, "r²SCAN against r²SCAN+rVV10": {"on_each_member's_sign": {"agree": 4, "disagree": 0}, "on_each_pair's_order": {"agree": 6, "disagree": 0}, "mean_difference": -0.675, "mean_absolute_difference_as_percent_of_the_mean_size": 0.5, "mean_absolute_difference_in_changes_between_members_as_percent_of_their_mean_size": 2.5}, "PBEsol against r²SCAN+rVV10": {"on_each_member's_sign": {"agree": 4, "disagree": 0}, "on_each_pair's_order": {"agree": 6, "disagree": 0}, "mean_difference": -0.3, "mean_absolute_difference_as_percent_of_the_mean_size": 0.3, "mean_absolute_difference_in_changes_between_members_as_percent_of_their_mean_size": 3.8}, "LDA against r²SCAN+rVV10": {"on_each_member's_sign": {"agree": 4, "disagree": 0}, "on_each_pair's_order": {"agree": 6, "disagree": 0}, "mean_difference": 2.6, "mean_absolute_difference_as_percent_of_the_mean_size": 1.9, "mean_absolute_difference_in_changes_between_members_as_percent_of_their_mean_size": 0.0}}}]}